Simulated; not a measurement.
{"title": "A matched pair for the selective deposition of HfO₂: Hf(OtBu)₄, with no inhibitor, on Cu(111) and on TiO₂", "precursor": "Hf(OtBu)₄ [tetrakis(tert-butoxo)hafnium]", "series": ["Selective deposition: each precursor, with no inhibitor, on two surfaces. The first is bare Cu(111), and the second is amorphous TiO₂ with 4.1 OH per nm²", "Selective deposition: Hf(OtBu)₄ [tetrakis(tert-butoxo)hafnium], with no inhibitor, on two surfaces. The first is bare Cu(111), and the second is each member in turn"], "method": "Plane-wave PAW DFT, on periodic slabs. Learned potentials quenched any glass and proposed the poses and paths, and r²SCAN+rVV10 refined the lowest, so it gives the structures, bond lengths and charges. The other functionals' energies are single points on those structures, with hybrids only where the slab has a gap. A lower pose or path may exist, and only a few sorts of first reaction were searched.", "known_errors": "Such calculations failed our test of whether they predict a measured selectivity. A kinetic rule, which we fixed beforehand, turned their energies into a call of growth on one surface, on the other, or with no selectivity. It was right for 22 of 50 published cases (44%), where always saying “no selectivity” is right for 25. Of the 25 selective cases it got 6 and had 3 backwards, and it called 9 of the other 25 selective. Where all the functionals agreed it was right for 19 of 38. On 24 further cases it got 11, as does that same guess. This tests the slabs, the energies and that rule together, and says nothing of any one energy's accuracy. The simpler comparisons of rates that are given here weren't tested themselves, and neither they nor the methods' agreement should be read as a forecast of whether or where a film grows. Each surface is one small, ideal patch, which is taken to stay as it is. A rate is that of the most reactive site that was found, however scarce, so a face with few such sites can seem as reactive as one with many. Steps, grain boundaries, dirt, later reactions, the precursor's decomposition in the gas and the growth of nuclei are left out, so a ratio of first steps' rates isn't a film's selectivity. This method's transition states missed our check against measurements: r²SCAN+rVV10 put 18 of 19, mostly of small molecules on silicon and metals, lower against the gas than experiments do, and was off by 0.38 eV on average (76% of their mean size, or 3.7 decades in a rate at 250 °C), and rev-vdW-DF2 by 0.30 eV (59%). A second check judged r²SCAN+rVV10's mean errors by pass marks that we fixed beforehand. Its measurements are mostly of small molecules, and its desorptions mostly of weakly bound ones, near 200 K. The 55 free-energy barriers to desorption from metals were 22% off, mostly too high, which passes, but is no better than guessing one value for all (rev-vdW-DF2 was 30% off, mostly too low, and misses). Without Au and Ag r²SCAN+rVV10's error is 32%, which would miss. The 31 on bare oxides and graphite were 18% off, which passes (rev-vdW-DF2 was 29% off, and misses). The 20 prefactors of desorption were 1.5 decades off, mostly too high, which only just passes, but is no better than guessing one value for all. The 16 free-energy barriers to a first reaction on metals were 26% off, mostly too low, which misses (rev-vdW-DF2 was 26% off, mostly too low, and misses). The 14 free-energy barriers to a layer's decomposition on metals were 51% off, mostly too high, which misses, and is no better than guessing one value for all (rev-vdW-DF2 was 50% off, and misses). The worst was four times too high, in a perfect layer that left its fragments no free site, and 3 more layers gave no value. The 10 chances that a precursor reacts at a collision were 4.2 decades off, too high in 8, which misses, and is no better than guessing one value for all (rev-vdW-DF2 was 4.0 decades off, too high in 8, and misses). About half of those references are our estimates from the dose that saturates a face, whereas the calculation is for its best site. The 12 chances that H₂ or CH₄ reacts at a collision with a metal were 1.6 decades off, too high in 12, which passes (rev-vdW-DF2 was 1.0 decades off, too high in 10, and passes). The 43 full layers' densities were 27% off, which misses. On metals the outcome was right for 42 of 43 molecules that react on heating, and 18 of 27 that leave whole, which misses. Another 5 of its slowest cases hadn't ended. No rate was checked for a precursor of Mo, Ru or Hf, on a native oxide, or for any precursor on a layer.", "definitions": "Energies are electronic ones, in eV, with no zero-point term. A binding energy, a top and a reaction energy count from the surface and the molecule apart, and are negative where they lie lower. A reaction's top is its highest saddle, or what stands in for one, and its products may lie higher still. Its barrier is that top above the whole molecule's bound state, as it's given. No barrier was searched between that state and the gas or a path's start, so the desorption barrier is taken as the binding's size. A reaction's values are those of the site where its path was followed, and its product may lie lower at another. A table of the fastest reaction's rates takes each method's own fastest at each temperature. A star marks what is bound to the surface, and ·H a molecule or ligand that has taken up a hydrogen.", "rates": {"about": "Rates are by transition-state theory, from each named method's energies on r²SCAN+rVV10's structures, with a value for each temperature. The spread is the range of the methods' logarithms. rev-vdW-DF2 and optB88-vdW are close kin, so their agreement shows little. Gases are ideal, with their translation, rigid rotation, symmetry number and spin. Calculated vibrations are r²SCAN+rVV10's harmonic ones, of the whole molecule and of the surface's light atoms that it engages. A small imaginary one counts as real, and any under 50 cm⁻¹ is raised to that. Every site is taken to cover 0.2 nm², to match the calculated one, to ignore its neighbours and to trap each molecule that strikes it while it's empty. Desorption follows from that by detailed balance. “At once” marks a constant over kT/h, about 10¹³ s⁻¹, where this theory fails and no spread is given. A reaction's rate is how fast an unreacted site is converted for good, if that were its only reaction. A product can fall back until its by-product leaves, or until a further step uses it up, which is assumed to take a second. Only the time that a site spends unreacted is counted, so a rate can exceed that step's. An H atom that splits off an arriving molecule on a metal is assumed not to return. The rate includes the wait for a molecule, so it can't exceed the collisions, and methods that all reach that limit may still differ on the barrier. Tunnelling, other conformers and a weakly bound molecule's free gliding are left out, so the spread isn't the whole error. These are single steps on an ideal face, and not rates of growth.", "celsius": [150, 250, 350], "pressures_Pa": {"precursor": 10}}, "surfaces": {"Cu(111)": {"is": "bare Cu(111)", "work_function_eV": {"r²SCAN+rVV10": 4.94}}, "TiO₂": {"is": "amorphous TiO₂ with 4.1 OH per nm²", "note": "This is one patch of 1.5 nm² of one glass, whose sites differ from each other and from other patches'. It has a hollow about 5 Å deep. In r²SCAN+rVV10 its three water molecules gain 1.35, 1.05 and 0.44 eV in turn, so the last is too weakly bound to stay even in moist air, and the second would probably desorb in a hot, dry reactor.", "slab's_band_edges_from_the_vacuum_eV": {"r²SCAN+rVV10": {"highest_filled": -7.82, "lowest_empty": -4.6}, "HSE06-D3(BJ)": {"highest_filled": -8.55, "lowest_empty": -4.15}}}}, "precursor_on_the_clean_surfaces": {"Cu(111)": {"cell": "1.48 nm², 108 atoms before the gas, 3×3 k-points and 540 eV", "whole_molecule": {"held_by": "4 bonds between its Hf and the face's Cu and 2 bonds between its O and the face's Cu", "shortest_distances_Å": {"its Hf to the face's Cu": 2.94, "its O to the face's Cu": 2.05}, "its_most_stretched_bond": "Hf–O, by 10%", "bader_charge_of_the_bound_molecule_e": -0.1, "binding_energy_eV": {"r²SCAN+rVV10": -1.62, "rev-vdW-DF2": -0.87, "optB88-vdW": -1.29, "spread": "0.75 eV (46%)"}, "vibrations": "calculated", "desorption": {"log10_prefactor_per_second_at_250_C": 22.0, "log10_rate_constant_per_second": {"r²SCAN+rVV10": [2.8, 6.5, 8.9], "rev-vdW-DF2": [11.7, "at once", "at once"], "optB88-vdW": [6.7, 9.7, 11.6], "spread": [8.9, null, null]}}}, "fastest_reaction_by_r²SCAN+rVV10_at_250_C": {"equation": "Hf(OtBu)₄ → Hf(OtBu)₃* + OtBu*", "doubts": ["Some of these results are doubtful; see the notes after them."], "sort": "scission of its Hf–OtBu bond", "lengths_at_its_top_Å": {"Hf–O, parting": 3.09}, "bader_charge_of_the_gas's_atoms_at_its_end_e": -0.12, "barrier_eV": {"r²SCAN+rVV10": 0.59, "rev-vdW-DF2": 0.52, "optB88-vdW": 0.53, "spread": "0.07 eV (12%)"}, "top_eV": {"r²SCAN+rVV10": -1.03, "rev-vdW-DF2": -0.35, "optB88-vdW": -0.76, "spread": "0.68 eV (66%)"}, "reaction_energy_eV": {"r²SCAN+rVV10": -1.97, "rev-vdW-DF2": -1.26, "optB88-vdW": -1.66, "spread": "0.71 eV (36%)"}, "vibrations": "calculated", "log10_prefactor_per_second_at_250_C": 13.8, "notes_on_the_results": {"doubts": ["By r²SCAN+rVV10 at 250 °C its product mostly falls back, so its rate rests on the assumed further step, and would be higher if that is quicker, as when its parts move apart on the metal or one of them desorbs.", "On its path the molecule comes near its periodic image, so the values include that contact.", "Its reaction energy is that of a lower form of the product, to which no way was calculated."]}}, "log10_rate_of_the_fastest_reaction_per_site_per_second": {"r²SCAN+rVV10": [4.1, 3.0, 0.1], "rev-vdW-DF2": [-1.0, -3.8, -5.7], "optB88-vdW": [3.6, 0.0, -2.5], "spread": [5.1, 6.8, 5.8]}, "other_reactions": [{"equation": "Hf(OtBu)₄ → C₁₆H₃₅HfO₄* + H*, by C–H scission", "doubts": ["Some of these results are doubtful; see the notes after them."], "r²SCAN+rVV10": {"top_eV": -0.35, "reaction_energy_eV": -1.03}, "notes_on_the_results": {"doubts": ["Its reaction energy is that of a lower form of the product, to which no way was calculated."]}}]}, "TiO₂": {"cell": "1.46 nm², 117 atoms before the gas, 1×1 k-points and 540 eV", "doubts": ["Some of these results are doubtful; see the notes after them."], "whole_molecule": {"held_by": "1 bond between its Hf and the face's O and 1 bond between its O and the face's Ti", "shortest_distances_Å": {"its Hf to the face's O": 2.13, "its O to the face's Ti": 2.0}, "its_most_stretched_bond": "Hf–O, by 15%", "bader_charge_of_the_bound_molecule_e": 0.16, "binding_energy_eV": {"r²SCAN+rVV10": -2.47, "rev-vdW-DF2": -2.01, "optB88-vdW": -2.66, "HSE06-D3(BJ)": -2.66, "ωB97M-V": -2.58, "spread": "0.65 eV (26%)"}, "vibrations": "calculated", "desorption": {"log10_prefactor_per_second_at_250_C": 21.9, "log10_rate_constant_per_second": {"r²SCAN+rVV10": [-6.1, -0.7, 2.9], "rev-vdW-DF2": [-0.7, 3.7, 6.6], "optB88-vdW": [-8.4, -2.6, 1.3], "HSE06-D3(BJ)": [-8.4, -2.6, 1.3], "ωB97M-V": [-7.4, -1.8, 2.0], "spread": [7.7, 6.3, 5.3]}}}, "fastest_reaction_by_r²SCAN+rVV10_at_250_C": {"equation": "O–H* + Hf(OtBu)₄ → O–Hf(OtBu)₃* + tBuOH", "doubts": ["Some of these results are doubtful; see the notes after them."], "sort": "exchange of its OtBu with the face's O–H", "reaction_energy_with_the_by_product_in_the_gas_eV": {"r²SCAN+rVV10": -1.33, "rev-vdW-DF2": -0.96, "optB88-vdW": -1.33, "HSE06-D3(BJ)": -1.45, "ωB97M-V": -1.42, "spread": "0.49 eV (37%)"}, "the_same_with_the_product_settled_to_a_lower_form_which_the_rates_do_not_use_eV": {"r²SCAN+rVV10": -1.45, "rev-vdW-DF2": -1.06, "optB88-vdW": -1.44, "HSE06-D3(BJ)": -1.56, "ωB97M-V": -1.54, "spread": "0.50 eV (34%)"}, "desorption_barrier_of_the_by_product_eV": {"r²SCAN+rVV10": 0.78, "rev-vdW-DF2": 0.73, "optB88-vdW": 0.89, "HSE06-D3(BJ)": 0.75, "ωB97M-V": 0.78, "spread": "0.16 eV (21%)"}, "vibrations": "calculated", "notes_on_the_results": {"doubts": ["No barrier was found on the path to its product, so its rate is an upper limit."]}}, "log10_rate_of_the_fastest_reaction_per_site_per_second": {"r²SCAN+rVV10": [4.0, 4.0, 4.0], "rev-vdW-DF2": [4.1, 4.0, 4.0], "optB88-vdW": [2.4, 4.0, 4.0], "HSE06-D3(BJ)": [3.6, 4.0, 4.0], "ωB97M-V": [3.9, 4.0, 4.0], "spread": [1.7, 0.0, 0.0]}, "other_reactions": [{"equation": "Hf(OtBu)₄ → Hf(OtBu)₃* + OtBu*", "doubts": ["Some of these results are doubtful; see the notes after them."], "r²SCAN+rVV10": {"top_eV": -2.01, "reaction_energy_eV": -2.03}, "notes_on_the_results": {"doubts": ["At 250 °C its product mostly falls back.", "Its product is only a shoulder just past the saddle, and no settled form of it was found.", "On its path the molecule comes near its periodic image, so the values include that contact."]}}], "notes_on_the_results": {"doubts": ["The bound molecule comes within 2.7 Å of its periodic image, so its energy includes that contact."]}}}, "comparison": {"about": "These are calculated steps on ideal slabs, and no forecast of whether or where a film grows, even where the methods agree. A rule that we built on such steps called 22 of 50 published cases of selective deposition rightly (44%), where always saying “no selectivity” gets 25. What follows comes from the same states as the rates above. The precursor's uptake is how often an empty site gains it for at least a second. Where the bound molecule stays that long, every collision is assumed to count, less any that a calculated saddle before that state turns back. Otherwise it's the collisions times the chance of its likeliest reaction that leaves its central atom there. It has a range where a product can fall back or carry that atom off, or where the whole molecule, if it ignored its neighbours, would fill most sites but leaves within a second, as the further step that uses that state up takes a second or no time. Where r²SCAN+rVV10 has a by-product leave within that second, its calculated exit is the further step, and gives no range.", "log10_of_the_precursor's_uptake_on_Cu(111)_over_that_on_TiO₂": {"r²SCAN+rVV10": [0.0, -1.0, "-3.9 to -0.2"], "rev-vdW-DF2": [-5.1, "-7.8 to -4.9", "-9.7 to -5.4"], "optB88-vdW": [-0.5, "-4.0 to -1.0", "-6.5 to -2.1"], "spread": [5.1, 6.8, 5.8]}, "at_250_C": "By r²SCAN+rVV10, on Cu(111) the precursor is taken up by reacting (Hf(OtBu)₄ → Hf(OtBu)₃* + OtBu*), at about 10^3 s⁻¹. On TiO₂ the precursor binds by 2.5 eV and stays, and is assumed to be taken up at every collision, which is an upper limit, as any barrier on its way in is left out. Its calculated uptake is at least tenfold faster on TiO₂ by all 3 methods. It's over 1 s⁻¹ on both by r²SCAN+rVV10 and optB88-vdW."}, "run_times": {"about": "Measured hours of all the calculations that this pair draws on, most of which other records share. A card is a GPU.", "programs": ["dft", "dft", "PET-MAD-S 1.6.0", "dft-python", "simple-dftd3 1.7"], "r²SCAN+rVV10": {"core_hours": 2628.29}, "rev-vdW-DF2": {"core_hours": 99.55}, "optB88-vdW": {"core_hours": 130.84}, "HSE06-D3(BJ)": {"core_hours": 0.16, "card_hours": 0.06}, "ωB97M-V": {"core_hours": 0.32, "card_hours": 0.13}, "searches, and other runs": {"core_hours": 378.31, "card_hours": 0.12}}}